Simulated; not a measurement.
{"formula": "Y2MnCuC", "space_group": "P4/mmm", "property": "plasma frequency and Fermi velocity", "method": {"name": "r²SCAN", "program": "The DFT code and BoltzTraP2 26.3.1", "known_error": "In our tests on 28 metals, its plasma frequencies missed the measured ones by 13% in the median and were mostly too high, most of all in the magnets Fe and FeSn, at 1.7 and 2.6 times the measured."}, "notes": ["BoltzTraP2 interpolated the bands from 280 irreducible k-points. The sums over the Fermi surface are at 300 K, without spin–orbit coupling. The plasma frequency is Drude's, unscreened. All electrons are taken to have one mean free path λ, which isn't calculated. Correlations that make electrons heavier are left out.", "These are the figures of the magnetic order that is given, and can change much with that order.", "The remaining notes are on the crystal's structure and ground state.", "r²SCAN can give a metal moments that are too large, or that the real one lacks, and can choose the wrong order."], "structure": {"cell": {"a": 4.913, "c": 3.872}, "sites": [["Y", "2e", 0, 0.5, 0.5], ["Mn", "1a", 0, 0, 0], ["Cu", "1c", 0.5, 0.5, 0], ["C", "1b", 0, 0, 0.5]], "relaxed_in": "r²SCAN", "starting_structure": "a calculated one from the Alexandria database"}, "values": {"plasma_frequency_eV": 2.95, "rms_fermi_velocity_1e5_m_per_s": 4.11, "resistivity_times_mean_free_path_1e-16_ohm_m2": 24.1, "lowest_plasma_frequency_eV": 2.85, "highest_plasma_frequency_eV": 3.15, "resistivity_times_mean_free_path_along_best_axis_1e-16_ohm_m2": 22.2, "resistivity_times_mean_free_path_along_worst_axis_1e-16_ohm_m2": 25.2}, "ground_state": {"method": "r²SCAN", "program": "dft", "energy_above_hull_meV_per_atom": 16, "magnetic_order": "antiferromagnetic"}, "notes_on_the_results": {"notes": ["The plasma frequency is 2.85 eV in the ab plane and 3.15 along c, with a root mean square of 2.95. On their own k-mesh, these sums have 0.37 states per eV and atom at the Fermi level.", "The resistivity times λ is 25.2 × 10⁻¹⁶ Ω m² in the ab plane and 22.2 along c, with a harmonic mean of 24.1."]}, "run_times": {"this_property": ["r²SCAN single point with band energies, 5 runs (10 atoms, 490 k-points, spin-polarised): from 16 s (bands at 126 k-points) to 27 s (bands at 320 k-points) on 16 vCPUs (AMD EPYC), summing to 1.9 min.", "BoltzTraP2, band interpolation and Boltzmann transport, 3 runs (10 atoms, 12 bands): from 4 s (50 irreducible k-points) to 5 s (280 irreducible k-points) on 4 vCPUs (AMD EPYC), summing to 13 s.", "Together these used 30 vCPU-minutes."]}}